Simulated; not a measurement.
{"formula": "Sc2Ni2Rh4B", "space_group": "I4/mmm", "property": "orbital make-up of the electronic states", "method": {"name": "r²SCAN, with Löwdin's projections of the states", "program": "our DFT code", "known_error": "In our tests on 61 crystals, our DFT code and VASP agreed within 0.05 eV on a centre and 1 point on a share nine times in ten, but another choice of orbitals often changes a share by 10 to 60% of itself, and typically moves a centre by 0.1 eV, or by 0.3 for an early metal's d and 0.7 for a metal's p."}, "notes": ["Our DFT code projects the states on free atoms' orbitals, made orthogonal by Löwdin's method, and our own script averages over energy, so counts and shares are approximate.", "A shell's centre is the mean energy of the middle 80% of its filled states, over all its element's atoms, and its marks are the means around their 10% and 90% points. Its count includes its share of the bonds, so a formally empty shell has one too.", "Energies are from the Fermi level, and states are counted down to −12 eV, or −17 for Sc 3d and B 2p. A shell may have gaps between its marks, so its centre is a mean and needn't be a level. Weight in a distant band can pull a mark far out, and the centre too.", "Densities of states are of both spins, and are converged to about 5%, except beside narrow peaks and in dips. Those at the Fermi level are averaged over about 0.1 eV, so beside a steep edge they take in its tail.", "The rest of the states lies in shells that aren't named, such as most elements' outer s, or in no orbital, as between the atoms. Most metals' empty p shells aren't projected on, so their neighbours' counts and shares take in part of that weight.", "The d shell of Sc is wide enough to take in part of the neighbours' states, so its weight in the filled states and at the Fermi level can be too high.", "The remaining notes are on the crystal's structure and ground state.", "r²SCAN can give a metal moments that are too large, or that the real one lacks, and can choose the wrong order."], "structure": {"cell": {"a": 5.645, "c": 7.539}, "sites": [["Sc", "4d", 0, 0.5, 0.25], ["Ni", "4e", 0, 0, 0.262], ["Rh", "8h", 0.2576, 0.2576, 0], ["B", "2a", 0, 0, 0]], "relaxed_in": "r²SCAN", "starting_structure": "a calculated one from the Alexandria database"}, "values": {"filled_shells": {"Sc 3d": {"electrons_per_atom": 1.8, "centre_eV": -2.41, "lower_mark_eV": -4.5, "upper_mark_eV": -0.5}, "Ni 3d": {"electrons_per_atom": 8.8, "centre_eV": -1.89, "lower_mark_eV": -3.7, "upper_mark_eV": -0.7}, "Rh 4d": {"electrons_per_atom": 8.3, "centre_eV": -2.65, "lower_mark_eV": -4.7, "upper_mark_eV": -0.8}, "B 2p": {"electrons_per_atom": 2.5, "centre_eV": -4.59, "lower_mark_eV": -6.1, "upper_mark_eV": -1.4}}, "states_at_the_fermi_level_per_eV_per_atom": 0.43, "mean_states_per_eV_per_atom_in_ranges_from_the_fermi_level": {"−1.5 to 0 eV": 1.32, "−0.3 to 0 eV": 0.59, "0 to 0.3 eV": 0.44, "0 to 1.5 eV": 0.28}, "shares_at_the_fermi_level_percent": {"Rh 4d": 46, "Ni 3d": 27, "Sc 3d": 9, "B 2p": 3, "the rest": 15}, "states_at_the_fermi_level_per_eV_per_atom_of_its_element": {"Sc 3d": 0.18, "Ni 3d": 0.52, "Rh 4d": 0.45, "B 2p": 0.12}}, "ground_state": {"method": "r²SCAN", "program": "our DFT code", "energy_above_hull_meV_per_atom": 0, "magnetic_order": "ferromagnetic"}, "notes_on_the_results": {"notes": ["Within 1.5 eV of the Fermi level the density of states, per eV and atom and averaged over about 0.1 eV, is highest (2.07) at −1.35 eV. Within 1.5 eV of the Fermi level it is lowest (0.080) at +0.90 eV."]}, "run_times": {"this_property": ["Our DFT code, r²SCAN single point with density of states (9 atoms, 9×9×9 k-mesh, 17×17×17 k-mesh for the density of states, spin-polarised): 48 s on 16 vCPUs (AMD EPYC)."]}}